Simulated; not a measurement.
{"material": "amorphous La₉₀Zr₁₀ oxynitride with 39% N", "nominal_atomic_percent": {"La": 39.18, "N": 22.02, "O": 34.44, "Zr": 4.35}, "how_its_cells_were_made": "The learned potential PET-MAD-S 1.6 cooled 6 melts of about 101 atoms (starting temperature 3800 to 4100 K) at 83 to 270 K/ps, with its pressure corrected to DFT's, to 45% of their starting temperature, and then to 300 K in a few ps. VASP, in r²SCAN+rVV10 without spin, then relaxed each glass's atoms and volume at 0 K. Springs kept the hot anions from pairing. So fast a quench leaves more disorder than a real glass has, and the composition may really crystallise or unmix.", "cell": "Number 4 of 6. One cell's values scatter about the glass's.", "atoms_in_the_cell": {"La": 40, "N": 22, "O": 35, "Zr": 4}, "structure": {"method": "A learned potential's quench, last relaxed in r²SCAN+rVV10 by our DFT code.", "cubic_cell_side_angstrom": 12.277, "positions_angstrom": {"La": [[0.48, 4.78, 8.93], [11.47, 2.06, 5.75], [10.02, 1.77, 9.82], [5.01, 1.22, 3.95], [0.2, 3.4, 0.19], [0.28, 11.41, 12.17], [1.29, 1.58, 9.45], [2.06, 6.55, 2.6], [9.45, 5.21, 7.56], [5.4, 9.59, 3.86], [2.01, 9.19, 5.25], [8.15, 3.74, 4.68], [1.75, 3.29, 3.13], [11.12, 9.11, 2.32], [5.02, 5.62, 4.68], [1.47, 12.25, 3.48], [6.08, 9.23, 10.55], [11.82, 11.37, 7.41], [6.9, 7.4, 1.32], [3.65, 1.73, 0.22], [8.83, 9.81, 7.44], [12.08, 6.09, 5.15], [8.57, 7.5, 4.69], [6.34, 6.67, 8.22], [6.61, 0.54, 10.27], [3.17, 9.55, 1.02], [9.16, 0.86, 0.97], [8.89, 11.26, 4.09], [5.09, 3.19, 8.17], [3.91, 5.66, 11.53], [8.04, 1.1, 7.1], [6.56, 3.67, 1.41], [3.08, 7.03, 7.99], [5.67, 10.5, 7.13], [9.46, 6.62, 11.03], [0.55, 7.59, 11.35], [9.45, 10.39, 10.9], [10.14, 5.22, 2.03], [3.09, 0.41, 6.63], [2.89, 10.16, 9.32]], "N": [[8.28, 11.85, 8.99], [0.39, 4.19, 6.52], [3.74, 9.21, 7.01], [5.39, 3.6, 10.87], [2.69, 5.09, 4.45], [8.02, 5.49, 9.39], [5.66, 1.07, 6.45], [10.56, 0.26, 11.49], [7.54, 11.64, 12.1], [11.84, 3.22, 10.39], [1.65, 11.79, 8.54], [9.86, 0.05, 5.93], [10.81, 9.65, 8.86], [11.12, 6.34, 9.27], [4.83, 7.35, 10.0], [0.98, 7.66, 6.93], [2.44, 2.08, 5.15], [9.98, 7.39, 6.75], [4.26, 5.13, 7.02], [5.6, 9.48, 1.46], [6.96, 8.89, 8.38], [2.92, 2.53, 8.01]], "O": [[12.25, 1.77, 3.43], [1.12, 10.5, 1.92], [2.0, 6.15, 10.01], [7.34, 9.79, 5.4], [8.7, 3.24, 2.44], [6.4, 7.39, 3.68], [11.23, 9.22, 12.14], [5.29, 5.68, 1.26], [3.34, 8.41, 3.38], [1.43, 1.24, 11.88], [4.29, 11.66, 0.05], [8.05, 8.41, 11.55], [8.06, 5.16, 0.06], [0.49, 7.85, 3.69], [2.39, 3.91, 0.58], [7.53, 2.55, 9.0], [2.44, 7.35, 0.46], [5.94, 3.62, 3.76], [9.81, 5.36, 4.4], [1.77, 9.74, 11.31], [8.33, 2.35, 11.6], [5.75, 1.45, 1.41], [5.02, 11.14, 9.31], [3.75, 11.42, 4.39], [7.36, 5.55, 6.03], [11.47, 5.88, 0.11], [9.43, 3.03, 6.49], [6.59, 11.74, 3.16], [3.06, 1.4, 2.38], [9.19, 7.31, 2.25], [10.25, 11.31, 2.11], [0.07, 4.99, 2.81], [9.99, 9.32, 4.28], [1.03, 11.37, 5.58], [11.65, 1.31, 8.07]], "Zr": [[2.44, 3.81, 6.26], [6.03, 11.53, 1.15], [11.47, 7.9, 8.0], [7.38, 3.93, 10.62]]}}, "density": {"method": "The volume that VASP's r²SCAN+rVV10 gave after the learned potential's quench.", "known_error": "It was 4% from the measured density (root mean square) in 45 oxide glasses and dense films.", "g_per_cm3": 6.09}, "thermal_conductivity": {"method": "Calculated by the harmonic theory of Allen and Feldman, in r²SCAN+rVV10 without spin, by our plane-wave PAW DFT code. That relaxed the cell's atoms again at its volume, to 0.003 eV/Å, and found its force constants by perturbation theory, at 500 eV and Γ. They were interpolated to 4×4×4 wavevectors, with the long-ranged forces of the Born charges. A mode's diffusivity sums its couplings to the others by the heat flux, and we gave that sum's delta function a Gaussian's standard deviation of 0.75 meV, which is four spacings of the lower half of the modes. The modes have Bose–Einstein statistics, and the structure is frozen at every temperature. Anharmonicity, the long free paths of sound waves, any electrons' heat and a film's interfaces are left out.", "known_error": "It usually reads low, and it failed its check on films. For about 55 bulk oxide glasses at room temperature, it gave a median 0.8 of the measured value, and 0.65 to 1.1 for eight in ten. About a quarter of those were measured as diffusivities, which we multiplied by our own heat capacities. For 19 oxide and nitride films the median was 0.8 too, but that range was 0.5 to 1.6, and it predicted the changes between one laboratory's films no better than assuming none. In–Zn and In–Ga–Zn oxides read 0.45 to 0.75, and no oxide of Hf or Zr could be checked. Other temperatures are nearly unchecked, and the cold values can be much lower still, as Si₃N₄'s was at 100 K.", "at_300_k_w_per_m_k": 0.678, "along_x_y_and_z_at_300_k_w_per_m_k": [0.663, 0.685, 0.686], "by_temperature_w_per_m_k": {"100 K": 0.414, "150 K": 0.529, "200 K": 0.601, "250 K": 0.648, "300 K": 0.678, "400 K": 0.714, "500 K": 0.732, "600 K": 0.743}}, "dielectric_response": {"method": "Perturbation theory in r²SCAN+rVV10 by our DFT code, on a shifted 2×2×2 mesh, with the ions' part from the harmonic modes at Γ. One soft mode can dominate that part in a cell.", "known_error": "These weren't themselves checked against measurements. In 356 oxide cells both constants were a median 2% above those of a method in VASP, whose static constant erred by about 25% against measured oxides. That one was 1.6 to 1.8 times too high for five of nine films with much La or Zr, and only 0.4 to 0.6 of the four highest measured constants, those of Nb₂O₅, SrTa₂O₆, LaLuO₃ and a bismuth borate.", "electronic_dielectric_constant": 5.58, "static_dielectric_constant": 27.2, "mean_born_charges_e": {"La": 3.98, "N": -3.44, "O": -2.81, "Zr": 3.69}}, "notes_on_the_results": {"remarks": ["2 of the 6 melts showed Bragg peaks at first, and ended amorphous only when cooled again, faster."]}, "run_times": ["r²SCAN+rVV10 relaxation, perturbation theory with a field and Allen–Feldman sums in our DFT code (101 atoms): 834 s on 16 vCPUs (AMD EPYC)."]}